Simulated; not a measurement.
{"formula": "Sc6Ru5Au", "space_group": "Immm", "property": "optical response and colour of a metal", "method": {"name": "r²SCAN", "program": "dft", "known_error": "In our tests on 21 metals, its reflectance near 633 nm missed the measured one by 4 percentage points in the median, but by 19 to 28 in copper, TiN and AuAl₂, and in an earlier test by 38 in VN."}, "notes": ["The spectrum is that of independent particles, without local fields or spin–orbit coupling. The free electrons' damping isn't calculated, but taken as 0.1 eV. The transitions between bands are smeared by 0.1 eV, and their lifetimes, which would smooth peaks and dips, are left out.", "A reflectance is a flat surface's at normal incidence, and the colour is that of its mirror reflection in daylight. They and ε are means over polarisations. The film is free-standing and has that mean ε, and the sunlight is AM1.5G. The sphere is far smaller than the wavelength, and a value for a range is a mean over photon energy. The dip is the lowest clear local minimum from 390 to 750 nm, and its place is only rough.", "The lowest plasmon is taken as the first energy at which ε₁ rises through zero with an ε₂ under 2, or under 5 if that zero is sharp. The strongest peak of energy loss can lie far higher. Over 8 eV ε₁ often grazes zero, so the plasmon can be many eV wide, and another zero could have counted. Its energy hasn't been tested against measurement."], "structure": {"cell": {"a": 4.556, "b": 6.456, "c": 13.604}, "sites": [["Sc", "4g", 0, 0.2372, 0], ["Sc", "8l", 0, 0.2566, 0.3287], ["Ru", "2b", 0, 0.5, 0.5], ["Ru", "4i", 0, 0, 0.167], ["Ru", "4j", 0.5, 0, 0.3356], ["Au", "2c", 0.5, 0.5, 0]], "relaxed_in": "r²SCAN", "starting_structure": "a calculated one from the Alexandria database"}, "values": {"unscreened_plasma_energy_of_free_electrons_eV": 5.62, "least_unscreened_plasma_energy_over_polarisations_eV": 5.45, "polarisation_of_plasmon_and_onset": "none, as they are those of the mean ε", "lowest_plasmon_eV": 11.18, "interband_onset_eV": null, "reflectance_percent": {"450 nm": 38, "550 nm": 46, "633 nm": 48, "650 nm": 48}, "permittivity_at_633_nm": {"ε1": 0.65, "ε2": 14}, "dip_in_reflectance": {"wavelength_nm": 460, "reflectance_percent": 38}, "interband_ε2": {"0.5 eV": 56, "0.75 eV": 25, "1 eV": 16, "1.25 eV": 15, "1.5 eV": 13, "2 eV": 14, "3 eV": 13, "5 eV": 12}, "colour_CIELAB": {"L*": 73, "a*": 1, "b*": 8, "C*": 8}, "sunlight_absorbed_by_an_opaque_piece_percent": 42, "daylight_through_a_10_nm_film_percent": 33, "width_of_hyperbolic_range_eV": 0.0, "absorption_of_a_small_sphere_in_water_um2_per_um3": {"400 to 700 nm": 16, "700 to 1350 nm": 7.6}, "mean_interband_ε2_from_800_to_2500_nm": 22}, "ground_state": {"method": "r²SCAN", "program": "dft", "energy_above_hull_meV_per_atom": 0, "magnetic_order": "none"}, "notes_on_the_results": {"notes": ["The free electrons' plasma energy is 5.62 eV (5.6 along a, 5.9 along b and 5.4 along c). The mean ε₁ first rises through zero at 1.87 eV, but with an ε₂ of 14 that is too damped to count as a plasmon. The lowest zero that is sharp, or has little loss, is the plasmon at 11.18 eV.", "Up to 8 eV, the mean ε₂ of the transitions between bands has a local peak of 20 at 4.0 eV. It is already over 1 at 0.3 eV, the lowest energy that is looked at, so no onset is given. A clear window, in which it stays under 1 just above the plasmon, is looked for only where the plasmon lies under 5 eV.", "At 633 nm, by axis, ε is −0.14 + 14i along a, 1.8 + 14i along b and 0.31 + 15i along c. Depending on the polarisation, it reflects 48% along a, 45% along b and 49% along c, a contrast of 4 points.", "Between 0.5 and 5 eV, a small sphere of it in water absorbs with its most prominent peak at 2.44 eV, where its cross-section for each volume is 19 μm² per μm³ and ε is 1.8 + 11i for the polarisation that absorbs most. By 5 eV that cross-section has risen further, to 43. The sphere's plasmon needs ε₁ near −3.5 and a small ε₂.", "From 1.80 eV to 1.98 eV, ε₁ is negative for one polarisation and positive for another. But to count as hyperbolic it has to be larger in size than ε₂ in both, and no such range is 0.05 eV wide. Within that stretch it comes nearest at 1.85 eV, where ε is −1.1 + 15i along a, 1.0 + 12i along b and −0.36 + 15i along c."]}, "run_times": {"this_property": ["r²SCAN single point with independent-particle optics (12 atoms, 320 k-points, 160-point k-mesh for the optics, 199 bands, k·p interpolation between the k-points): 3.1 min on 4 vCPUs (AMD EPYC)."]}}